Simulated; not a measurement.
{"formula": "Ba(O2)2", "space_group": "P2_1/c", "property": "infrared spectrum", "method": {"name": "r²SCAN, from the harmonic vibrations at Γ and the Born charges, with those charges from Berry phases, and with the electronic permittivity in HSE06", "program": "dft", "known_error": "In our tests of r²SCAN on 200 measured infrared and Raman lines of 41 crystals, half of the frequencies were within 1.6% and nine in ten within 7%, soft ones worst, but no intensity was compared with a measurement; none of those tests was on a magnet."}, "notes": ["In our tests HSE06's electronic permittivity was 5% below the measured one in MnO, and 7 to 25% below PBEsol+U's in four oxides.", "By symmetry, the optical modes are 15Ag + 15Bg, seen in Raman spectra alone; and 14Au + 13Bu, seen in infrared spectra alone.", "Only a few kinds of bond are examined in naming a mode's motion, so it may also stretch others.", "The lines are at their harmonic, transverse frequencies. Stability away from Γ wasn't calculated. Intensities are areas, averaged over directions and for a mole of the formula as it's written. A relative one has the largest as 100, and is null where symmetry forbids the line. Brackets give the direction of the field that is absorbed. Only the main shares of the kinetic energy are given.", "The remaining notes are on the crystal's structure and ground state.", "Where the moments lie on non-metals, the gap in r²SCAN can be far narrower than a hybrid functional's.", "r²SCAN can choose the wrong magnetic order, or give one to a crystal that really has none."], "caution": "Some of these results are doubtful; see the notes after them.", "structure": {"cell": {"a": 4.229, "b": 10.236, "c": 8.099, "beta": 104.63}, "sites": [["Ba", "4e", 0.1848, 0.1618, 0.3193], ["O", "4e", 0.1315, 0.0728, 0.7303], ["O", "4e", 0.2267, 0.7081, 0.5076], ["O", "4e", 0.2945, 0.0129, 0.6326], ["O", "4e", 0.4209, 0.7122, 0.4024]], "relaxed_in": "r²SCAN", "starting_structure": "a calculated one from the Alexandria database"}, "values": {"infrared_active_lines": 27, "strongest_line_cm-1": 160, "its_intensity_km_per_mol": 96.9, "total_intensity_km_per_mol": 602, "highest_polar_longitudinal_frequency_cm-1": 1216, "lines": [{"frequency_cm-1": 35, "symmetry": "Ag", "relative_intensity": null, "raman_active": true, "kinetic_energy": "Ba 81%, O 19%"}, {"frequency_cm-1": 41, "symmetry": "Ag", "relative_intensity": null, "raman_active": true, "kinetic_energy": "Ba 67%, O 33%"}, {"frequency_cm-1": 58, "symmetry": "Au (∥ b)", "relative_intensity": 0, "raman_active": false, "kinetic_energy": "O 51%, Ba 49%"}, {"frequency_cm-1": 65, "symmetry": "Bg", "relative_intensity": null, "raman_active": true, "kinetic_energy": "Ba 71%, O 29%"}, {"frequency_cm-1": 65, "symmetry": "Bu (⊥ b)", "relative_intensity": 22, "raman_active": false, "kinetic_energy": "O 89%", "motion": "shifts O₂ groups"}, {"frequency_cm-1": 72, "symmetry": "Au (∥ b)", "relative_intensity": 0, "raman_active": false, "kinetic_energy": "O 69%, Ba 31%", "motion": "shifts O₂ groups"}, {"frequency_cm-1": 72, "symmetry": "Ag", "relative_intensity": null, "raman_active": true, "kinetic_energy": "O 52%, Ba 48%"}, {"frequency_cm-1": 79, "symmetry": "Ag", "relative_intensity": null, "raman_active": true, "kinetic_energy": "Ba 51%, O 49%"}, {"frequency_cm-1": 83, "symmetry": "Bg", "relative_intensity": null, "raman_active": true, "kinetic_energy": "Ba 55%, O 45%"}, {"frequency_cm-1": 90, "symmetry": "Bu (⊥ b)", "relative_intensity": 3, "raman_active": false, "kinetic_energy": "O 81%, Ba 19%", "motion": "shifts O₂ groups"}, {"frequency_cm-1": 95, "symmetry": "Bg", "relative_intensity": null, "raman_active": true, "kinetic_energy": "O 77%, Ba 23%"}, {"frequency_cm-1": 99, "symmetry": "Au (∥ b)", "relative_intensity": 15, "raman_active": false, "kinetic_energy": "Ba 68%, O 32%"}, {"frequency_cm-1": 102, "symmetry": "Bu (⊥ b)", "relative_intensity": 3, "raman_active": false, "kinetic_energy": "Ba 64%, O 36%"}, {"frequency_cm-1": 106, "symmetry": "Ag", "relative_intensity": null, "raman_active": true, "kinetic_energy": "O 94%", "motion": "turns O₂ groups"}, {"frequency_cm-1": 108, "symmetry": "Au (∥ b)", "relative_intensity": 6, "raman_active": false, "kinetic_energy": "O 95%", "motion": "turns O₂ groups"}, {"frequency_cm-1": 112, "symmetry": "Au (∥ b)", "relative_intensity": 14, "raman_active": false, "kinetic_energy": "O 71%, Ba 29%"}, {"frequency_cm-1": 115, "symmetry": "Bg", "relative_intensity": null, "raman_active": true, "kinetic_energy": "Ba 54%, O 46%"}, {"frequency_cm-1": 118, "symmetry": "Bu (⊥ b)", "relative_intensity": 8, "raman_active": false, "kinetic_energy": "O 86%", "motion": "turns O₂ groups"}, {"frequency_cm-1": 122, "symmetry": "Ag", "relative_intensity": null, "raman_active": true, "kinetic_energy": "O 98%", "motion": "shifts O₂ groups"}, {"frequency_cm-1": 130, "symmetry": "Bg", "relative_intensity": null, "raman_active": true, "kinetic_energy": "O 86%", "motion": "shifts O₂ groups"}, {"frequency_cm-1": 135, "symmetry": "Au (∥ b)", "relative_intensity": 10, "raman_active": false, "kinetic_energy": "O 80%, Ba 20%", "motion": "shifts O₂ groups"}, {"frequency_cm-1": 137, "symmetry": "Bu (⊥ b)", "relative_intensity": 92, "raman_active": false, "kinetic_energy": "O 83%, Ba 17%"}, {"frequency_cm-1": 137, "symmetry": "Bg", "relative_intensity": null, "raman_active": true, "kinetic_energy": "O 71%, Ba 29%"}, {"frequency_cm-1": 142, "symmetry": "Ag", "relative_intensity": null, "raman_active": true, "kinetic_energy": "O 93%", "motion": "shifts O₂ groups"}, {"frequency_cm-1": 146, "symmetry": "Bg", "relative_intensity": null, "raman_active": true, "kinetic_energy": "O 64%, Ba 36%", "motion": "shifts O₂ groups"}, {"frequency_cm-1": 147, "symmetry": "Bu (⊥ b)", "relative_intensity": 30, "raman_active": false, "kinetic_energy": "O 94%", "motion": "shifts O₂ groups"}, {"frequency_cm-1": 154, "symmetry": "Au (∥ b)", "relative_intensity": 0, "raman_active": false, "kinetic_energy": "O 99%", "motion": "shifts O₂ groups"}, {"frequency_cm-1": 155, "symmetry": "Bg", "relative_intensity": null, "raman_active": true, "kinetic_energy": "O 99%", "motion": "shifts O₂ groups"}, {"frequency_cm-1": 156, "symmetry": "Ag", "relative_intensity": null, "raman_active": true, "kinetic_energy": "O 88%", "motion": "shifts O₂ groups"}, {"frequency_cm-1": 160, "symmetry": "Bu (⊥ b)", "relative_intensity": 100, "raman_active": false, "kinetic_energy": "O 88%"}, {"frequency_cm-1": 162, "symmetry": "Au (∥ b)", "relative_intensity": 1, "raman_active": false, "kinetic_energy": "O 90%"}, {"frequency_cm-1": 185, "symmetry": "Bg", "relative_intensity": null, "raman_active": true, "kinetic_energy": "O 92%", "motion": "shifts O₂ groups"}, {"frequency_cm-1": 189, "symmetry": "Ag", "relative_intensity": null, "raman_active": true, "kinetic_energy": "O 94%", "motion": "shifts O₂ groups"}, {"frequency_cm-1": 189, "symmetry": "Bu (⊥ b)", "relative_intensity": 88, "raman_active": false, "kinetic_energy": "O 90%", "motion": "shifts O₂ groups"}, {"frequency_cm-1": 190, "symmetry": "Ag", "relative_intensity": null, "raman_active": true, "kinetic_energy": "O 91%", "motion": "shifts O₂ groups"}, {"frequency_cm-1": 195, "symmetry": "Au (∥ b)", "relative_intensity": 48, "raman_active": false, "kinetic_energy": "O 92%", "motion": "shifts O₂ groups"}, {"frequency_cm-1": 209, "symmetry": "Bg", "relative_intensity": null, "raman_active": true, "kinetic_energy": "O 99%", "motion": "turns O₂ groups"}, {"frequency_cm-1": 210, "symmetry": "Ag", "relative_intensity": null, "raman_active": true, "kinetic_energy": "O 99%"}, {"frequency_cm-1": 214, "symmetry": "Bg", "relative_intensity": null, "raman_active": true, "kinetic_energy": "O 96%", "motion": "turns O₂ groups"}, {"frequency_cm-1": 219, "symmetry": "Au (∥ b)", "relative_intensity": 28, "raman_active": false, "kinetic_energy": "O 95%", "motion": "turns O₂ groups"}, {"frequency_cm-1": 227, "symmetry": "Bu (⊥ b)", "relative_intensity": 28, "raman_active": false, "kinetic_energy": "O 95%"}, {"frequency_cm-1": 246, "symmetry": "Bu (⊥ b)", "relative_intensity": 34, "raman_active": false, "kinetic_energy": "O 97%", "motion": "turns O₂ groups"}, {"frequency_cm-1": 247, "symmetry": "Ag", "relative_intensity": null, "raman_active": true, "kinetic_energy": "O 96%", "motion": "turns O₂ groups"}, {"frequency_cm-1": 253, "symmetry": "Bg", "relative_intensity": null, "raman_active": true, "kinetic_energy": "O 95%"}, {"frequency_cm-1": 264, "symmetry": "Au (∥ b)", "relative_intensity": 37, "raman_active": false, "kinetic_energy": "O 97%"}, {"frequency_cm-1": 271, "symmetry": "Ag", "relative_intensity": null, "raman_active": true, "kinetic_energy": "O 94%", "motion": "turns O₂ groups"}, {"frequency_cm-1": 271, "symmetry": "Au (∥ b)", "relative_intensity": 19, "raman_active": false, "kinetic_energy": "O 96%"}, {"frequency_cm-1": 281, "symmetry": "Bu (⊥ b)", "relative_intensity": 7, "raman_active": false, "kinetic_energy": "O 98%", "motion": "shifts O₂ groups"}, {"frequency_cm-1": 288, "symmetry": "Bg", "relative_intensity": null, "raman_active": true, "kinetic_energy": "O 99%", "motion": "shifts O₂ groups"}, {"frequency_cm-1": 1186, "symmetry": "Au (∥ b)", "relative_intensity": 4, "raman_active": false, "kinetic_energy": "O 100%", "motion": "stretches O–O"}, {"frequency_cm-1": 1189, "symmetry": "Ag", "relative_intensity": null, "raman_active": true, "kinetic_energy": "O 100%", "motion": "stretches O–O"}, {"frequency_cm-1": 1189, "symmetry": "Bg", "relative_intensity": null, "raman_active": true, "kinetic_energy": "O 100%", "motion": "stretches O–O"}, {"frequency_cm-1": 1197, "symmetry": "Bu (⊥ b)", "relative_intensity": 0, "raman_active": false, "kinetic_energy": "O 100%", "motion": "stretches O–O"}, {"frequency_cm-1": 1199, "symmetry": "Au (∥ b)", "relative_intensity": 20, "raman_active": false, "kinetic_energy": "O 100%", "motion": "stretches O–O"}, {"frequency_cm-1": 1205, "symmetry": "Bg", "relative_intensity": null, "raman_active": true, "kinetic_energy": "O 100%", "motion": "stretches O–O"}, {"frequency_cm-1": 1216, "symmetry": "Bu (⊥ b)", "relative_intensity": 6, "raman_active": false, "kinetic_energy": "O 100%", "motion": "stretches O–O"}, {"frequency_cm-1": 1234, "symmetry": "Ag", "relative_intensity": null, "raman_active": true, "kinetic_energy": "O 100%", "motion": "stretches O–O"}]}, "ground_state": {"method": "r²SCAN", "program": "dft", "energy_above_hull_meV_per_atom": 57, "magnetic_order": "ferromagnetic", "kind_of_order_is_decided_in_this_method": false}, "notes_on_the_results": {"notes": ["The second strongest line, at 137 cm⁻¹, is 92% as strong as the strongest, so a small error could make them change places.", "The Born charges, as means over directions and each element's atoms, are 2.76 for Ba and −0.69 for O. A line's dipole needn't follow from the mean Born charges, since their principal values run from 2.16 to 3.14 for Ba and from −1.19 to −0.26 for O.", "The remaining notes are on the crystal's structure and ground state.", "Started from a learned potential's guess instead, DFT relaxes the crystal into another form, with space group P2_1/c and 16.13 Å³ per atom, which is 14 meV per atom lower, and which the energy above the hull doesn't count."]}, "run_times": {"this_property": ["r²SCAN finite-difference Γ-point phonons with their ground state, 2 runs (20 atoms, spin-polarised): 22 min (108 k-points) and 55 min (432 k-points) on 16 vCPUs (AMD EPYC).", "r²SCAN single point with Berry-phase polarisation, 31 runs (20 atoms, 180 k-points, spin-polarised): 2.0 to 3.6 min each on 16 vCPUs, summing to 95 min.", "HSE06 single point (20 atoms, 36 k-points, spin-polarised): 68 s on 16 vCPUs (AMD EPYC).", "HSE06 DFPT permittivity and Born charges with their ground state (20 atoms, 36 k-points, spin-polarised): 73 min on 32 vCPUs (AMD EPYC).", "Together these used 85 vCPU-hours."]}}